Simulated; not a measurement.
{"formula": "TiO2", "space_group": "I4_1/amd", "property": "point defect", "of": {"defect": "W on Ti's site"}, "method": {"name": "r²SCAN supercell at one k-point, searched from several starting structures in PBEsol, relaxed in VASP, given its energies by single points in our DFT code, corrected for its size, and set against HSE06's band edges, with VASP's changes of energy in a larger supercell of 144 atoms", "program": "VASP 6.6.1 for the supercells' structures, with our DFT code for their energies, our DFT code for the band edges and the permittivity, and pydefect 0.10.1 for the correction", "known_error": "Twenty-nine levels of Ti to Cu, nearly all in tetrahedral semiconductors, were 0.2 eV from measured ones on average, but both in gaps of over 3.5 eV were 0.8 too high; formation energies were 0.5 eV off for Schottky and Frenkel pairs, nearly all in halides, and a like calculation of neutral oxygen vacancies was 0.8 eV off; those tests had no larger supercell and no 4d or 5d guest. All those tests but the oxygen vacancies' had VASP's energies for the supercells, and not our DFT code's. The cells weren't relaxed again in our DFT code, which would usually change the energies only slightly."}, "notes": ["Charges from +2 to 0 were calculated, in a supercell of 72 atoms whose images lie 9.6 Å apart. There, at one mean-value k-point, away from Γ, VASP relaxed ten defect structures with PBEsol, and then, with r²SCAN, the best at each charge that the defect held. A relaxation stops, often at its first step in the second functional, once it is predicted to gain under 4 meV more in the first or 8 meV in the second, and that gain is counted. One that runs out of steps may have up to 50 meV left. The size correction (after Kumagai and Oba) uses a static permittivity of 27 to 57 by axis.", "Where W has a partly filled d or f shell, its levels are less sure, since r²SCAN misplaces such a shell.", "Each charge's spin was chosen at a k-point that splits degenerate levels, and in PBEsol unless another came close there, so a higher one may be the true one. Only the nearest neighbours are listed, so longer bonds may be left out. In such a compound of Ti, HSE06's gap may be too wide as well as too narrow, and the levels' depths err with it. The edges' error also passes into the formation energies of charged states, and of those with a shallow or localised carrier.", "Spin–orbit coupling is left out, though it is strong in the 5d shell of W, so any level or spin that involves that shell is less sure.", "The remaining notes are on the crystal's structure and ground state.", "The gap in r²SCAN is typically 20 to 30% too narrow, by our tests."], "caution": "Some of these results are doubtful; see the notes after them.", "structure": {"origin_choice": 2, "cell": {"a": 3.778, "c": 9.583}, "sites": [["Ti", "4a", 0, 0.75, 0.125], ["O", "8e", 0, 0.25, 0.0823]], "relaxed_in": "r²SCAN", "starting_structure": "a measured one from the Crystallography Open Database"}, "values": {"host_band_gap_eV": 3.64, "stable_charges": [2, 1], "further_charges_may_be_stable": true, "transition_levels": [{"charges": "+2/+1", "above_valence_band_eV": null, "below_conduction_band_eV": null}], "formation_energy_with_fermi_level_at_valence_band_top_eV": {"+2": -6.42, "+1": null}, "formation_energy_with_fermi_level_in_mid_gap_eV": -2.78, "growth_for_these_energies": {"favours_the_defect": "most", "chemical_potentials_from_elements_at_0_K_eV": {"W": 0.0, "Ti": -3.67}, "in_equilibrium_with": ["solid WO₂ from the Materials Project"]}, "unpaired_electrons": {"+2": 0, "+1": 1}}, "ground_state": {"method": "r²SCAN", "program": "our DFT code", "energy_above_hull_meV_per_atom": 0, "magnetic_order": "none"}, "notes_on_the_results": {"notes": ["Aligned by the mean electrostatic potential, HSE06's valence-band top lies 0.63 eV below r²SCAN's, and its conduction-band bottom 0.49 eV above r²SCAN's, whose gap is 2.51 eV with the supercell's settings. Unless it is said below, a deep level stays put while those edges move, so its depth changes by that edge's shift.", "The formation energies and levels are from single points in our DFT code with r²SCAN, at the same k-point, on the structures that VASP relaxed: the perfect cell's and the defect's at charges of +2, +1 and 0, and also as the trapped electron distorts it. The elements' energies are our DFT code's too, as the chemical potentials are. The structures, the spins, the orbitals that decide which states count, the band masses and the changes in the larger supercell are VASP's. So are r²SCAN's own gap and band edges above.", "With r²SCAN, VASP also relaxed the states that are stable or nearly so in a larger supercell, of 144 atoms whose images lie 12.2 Å apart, and corrected them likewise. That changed their energies by +0.04 eV at +2 and −0.04 eV at +1 with the electron trapped. The results include those changes, while the structures and any other state's energy are the first cell's. Counting from the valence-band top, the first cell alone gave (+2/+1) shallow, about 0.017 eV from the conduction-band bottom by a hydrogen-like model; (+1/0) shallow, under 0.01 eV from the conduction-band bottom by a hydrogen-like model. Not all of that is settled.", "It isn't known whether the defect can turn negative.", "At a charge of +2, it has 6 O at 1.89 to 1.96 Å, where Ti had 6 O at 1.93 to 1.99 Å. At a charge of +1 the defect has the localised electron. 39% of its orbital is on one W, with 27% in all on four Ti nearby. The W's 6 bonds to O, of 1.89 to 1.96 Å, change by between −0.02 and +0.03 Å.", "These further numbers aren't settled. A state at a charge of 0 isn't counted, since this method can't put a further, loosely held electron on the same footing as the trapped first one. If it is counted, then by r²SCAN's own states, at +2, +1 and 0, without the trapped one, (+1/0) lies 0.40 eV inside the conduction band. A carrier in a wide orbital is counted from its band edge there, and moves with it from r²SCAN to HSE06. The energy of so spread an electron depends on the cell. At its one k-point, the perfect crystal's lowest empty level lies 0.42 eV above the conduction-band bottom. The distortion that traps the electron costs 0.53 eV, so that its light would peak at 3.05 eV.", "At a charge of +1 the electron is loosely trapped. In our tests such ones came out up to 1.1 eV deeper than in HSE06, so that charge's energy and levels aren't settled. Whether a charge more negative than +1 is stable isn't known, since that turns on an energy that this method can't give.", "These numbers aren't settled, and are only for information. With the Fermi level at the valence-band top, the formation energy came out at −2.85 eV at a charge of +1 and 0.79 eV or less at 0. A bound isn't a run's energy, but that of the next charge with a weakly bound carrier added. A localised carrier's energy is from an orbital of the distorted cell without it, and moves with its band edge from r²SCAN to HSE06. Counted from the valence-band top, the runs put the level (+2/+1) at 3.57 eV.", "O₂ is taken as no richer than at 1000 K and 1 bar, and all else is at 0 K. With the Fermi level less than 3.21 eV above the valence-band top its energy is below zero, so it would form until it had pushed the Fermi level back."]}, "run_times": {"this_property": ["Our DFT code, r²SCAN single point, 6 runs: from 3 s (6 atoms, 147 k-points) to 67 s (72 atoms, 1 k-point, spin-polarised, charged cell) on 4 vCPUs, summing to 3.1 min.", "Our DFT code, HSE06 single point with band energies (6 atoms, 147 k-points, bands at 5 k-points): 23 s on 16 vCPUs (AMD EPYC).", "Our DFT code, r²SCAN single point with band energies, 2 runs (6 atoms, 243 k-points): 7 s (bands at 4 k-points) and 7 s (bands at 22 k-points) on 4 vCPUs.", "Our DFT code, r²SCAN DFPT Γ-point phonons, permittivity and Born charges with their ground state (6 atoms, 200 k-points, further k-points of its own for the field's response): 23 s on 4 vCPUs (Intel Xeon).", "pydefect, finite-size charge corrections, 14 runs: 2 to 6 s each on 4 vCPUs (AMD EPYC), summing to 41 s.", "Its runs, timed or not, include those on the perfect crystal, and any on an element, but not those behind its hull of competing phases."]}}